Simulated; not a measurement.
{"formula": "TiNi2Si2", "space_group": "I4/mmm", "property": "band gap", "method": {"name": "HSE06, without phonons or spin–orbit coupling", "program": "dft", "known_error": "In our tests HSE06 closed several narrow gaps, of up to 0.3 eV, and an optical one of 0.75 eV. A zero can also be false where the real crystal has a lower symmetry."}, "caution": "The crystal's structure or ground state is in some doubt; see the notes after the results.", "values": {"band_gap_eV": 0.0}, "structure": {"cell": {"a": 3.586, "c": 9.898}, "sites": [["Ti", "2a", 0, 0, 0], ["Ni", "4d", 0, 0.5, 0.25], ["Si", "4e", 0, 0, 0.3858]], "relaxed_in": "r²SCAN", "starting_structure": "a calculated one from the Alexandria database"}, "ground_state": {"method": "r²SCAN", "program": "dft", "energy_above_hull_meV_per_atom": 75, "band_gap_eV": 0.0, "magnetic_order": "ferromagnetic", "kind_of_order_is_decided_in_this_method": false}, "notes_on_the_results": {"notes": ["Neither spin has a gap at the Fermi level in HSE06.", "The remaining notes are on the crystal's structure and ground state.", "The magnetic order is undecided, since the lowest states are too close to rank with confidence. DFT often gives a metal weak moments that the real one lacks, so this one's may not be real."]}, "run_times": {"this_property": ["HSE06 single point with band energies (5 atoms, 243 k-points, bands at 13 k-points, spin-polarised): 23 s on 16 vCPUs (AMD EPYC)."]}}